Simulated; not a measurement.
{"formula": "Y5Pt2Bi", "space_group": "I4/mcm", "property": "optical response and colour of a metal", "method": {"name": "r²SCAN", "program": "dft", "known_error": "In our tests on 21 metals, its reflectance near 633 nm missed the measured one by 4 percentage points in the median, but by 19 to 28 in copper, TiN and AuAl₂, and in an earlier test by 38 in VN."}, "notes": ["The spectrum is that of independent particles, without local fields or spin–orbit coupling. The free electrons' damping isn't calculated, but taken as 0.1 eV. The transitions between bands are smeared by 0.1 eV, and their lifetimes, which would smooth peaks and dips, are left out.", "A reflectance is a flat surface's at normal incidence, and the colour is that of its mirror reflection in daylight. They and ε are means over polarisations. The film is free-standing and has that mean ε, and the sunlight is AM1.5G. The sphere is far smaller than the wavelength, and a value for a range is a mean over photon energy. The dip is the lowest clear local minimum from 390 to 750 nm, and its place is only rough.", "The lowest plasmon is taken as the first energy at which ε₁ rises through zero with an ε₂ under 2, or under 5 if that zero is sharp. The strongest peak of energy loss can lie far higher. Over 8 eV ε₁ often grazes zero, so the plasmon can be many eV wide, and another zero could have counted. Its energy hasn't been tested against measurement."], "structure": {"cell": {"a": 7.843, "c": 13.654}, "sites": [["Y", "4c", 0, 0, 0], ["Y", "16l", 0.1555, 0.6555, 0.1361], ["Pt", "8h", 0.3609, 0.8609, 0], ["Bi", "4a", 0, 0, 0.25]], "relaxed_in": "r²SCAN", "starting_structure": "a calculated one from the Materials Project"}, "values": {"unscreened_plasma_energy_of_free_electrons_eV": 1.94, "least_unscreened_plasma_energy_over_polarisations_eV": 1.89, "polarisation_of_plasmon_and_onset": "none, as they are those of the mean ε", "lowest_plasmon_eV": 12.77, "interband_onset_eV": null, "reflectance_percent": {"450 nm": 38, "550 nm": 40, "633 nm": 50, "650 nm": 51}, "permittivity_at_633_nm": {"ε1": -1.8, "ε2": 13}, "dip_in_reflectance": {"wavelength_nm": 520, "reflectance_percent": 35}, "interband_ε2": {"0.5 eV": 65, "0.75 eV": 40, "1 eV": 31, "1.25 eV": 24, "1.5 eV": 22, "2 eV": 12, "3 eV": 11, "5 eV": 8.5}, "plasmonic_quality_−ε1/ε2_at_633_nm": 0.14, "colour_CIELAB": {"L*": 70, "a*": 9, "b*": 5, "C*": 10}, "sunlight_absorbed_by_an_opaque_piece_percent": 48, "daylight_through_a_10_nm_film_percent": 41, "width_of_hyperbolic_range_eV": 0.0, "absorption_of_a_small_sphere_in_water_um2_per_um3": {"400 to 700 nm": 19, "700 to 1350 nm": 6.5}, "mean_interband_ε2_from_800_to_2500_nm": 33}, "ground_state": {"method": "r²SCAN", "program": "dft", "energy_above_hull_meV_per_atom": 8, "magnetic_order": "none"}, "notes_on_the_results": {"notes": ["The free electrons' plasma energy is 1.94 eV (1.9 across c and 2.0 along c). The mean ε₁ first rises through zero at 0.75 eV, but with an ε₂ of 41 that is too damped to count as a plasmon. The lowest zero that is sharp, or has little loss, is the plasmon at 12.77 eV.", "Up to 8 eV, the mean ε₂ of the transitions between bands has a local peak of 11 at 3.0 eV. It is already over 1 at 0.3 eV, the lowest energy that is looked at, so no onset is given. A clear window, in which it stays under 1 just above the plasmon, is looked for only where the plasmon lies under 5 eV.", "At 633 nm, by axis, ε is −2.9 + 11i across c and 0.35 + 16i along c.", "Between 0.5 and 5 eV, a small sphere of it in water absorbs with its most prominent peak at 2.26 eV, where its cross-section for each volume is 23 μm² per μm³ and ε is 0.44 + 7.8i for the polarisation that absorbs most. By 5 eV that cross-section has risen further, to 59. The sphere's plasmon needs ε₁ near −3.5 and a small ε₂.", "From 1.31 eV to 1.98 eV, ε₁ is negative for one polarisation and positive for another, and that is the widest of several such stretches. But to count as hyperbolic it has to be larger in size than ε₂ in both, and no such range is 0.05 eV wide. Within that stretch it comes nearest at 1.80 eV, where ε is −5.1 + 13i across c and 2.0 + 16i along c."]}, "run_times": {"this_property": ["r²SCAN single point with independent-particle optics (16 atoms, 144 k-points, 36-point k-mesh for the optics, 292 bands, k·p interpolation between the k-points): 3.4 min on 4 vCPUs (AMD EPYC)."]}}